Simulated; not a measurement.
{"formula": "C3H6ClNO", "space_group": "P2_1/c", "property": "band gap under pressure", "method": {"name": "r²SCAN+rVV10, from cells of slightly less and more volume with the shape and atoms relaxed, at 0 K", "program": "dft", "known_error": "In our tests of r²SCAN on nine mostly stiff crystals without moments, the gap's dE/d ln V was on average 1.0 eV from the measured one and its dE/dP 7 meV per GPa, though a soft crystal's error per GPa can be many times that."}, "notes": ["Its molecules, chains or layers are only weakly bound to one another, so the modulus, and any slope per GPa, is rough.", "The remaining notes are on the crystal's structure and ground state.", "In a crystal of molecules, the gap in r²SCAN+rVV10 was typically 35 to 45% narrower than by G₀W₀ in our tests."], "caution": "Some of these results are doubtful; see the notes after them.", "structure": {"cell": {"a": 6.554, "b": 8.093, "c": 9.057, "beta": 102.72}, "sites": [["C", "4e", 0.0297, 0.1316, 0.3016], ["C", "4e", 0.2402, 0.1156, 0.4091], ["C", "4e", 0.3495, 0.2196, 0.9409], ["H", "4e", 0.0491, 0.5134, 0.2232], ["H", "4e", 0.0406, 0.1916, 0.1962], ["H", "4e", 0.2266, 0.0548, 0.5141], ["H", "4e", 0.337, 0.0356, 0.3542], ["H", "4e", 0.4141, 0.2632, 0.1686], ["H", "4e", 0.4875, 0.5763, 0.3874], ["O", "4e", 0.3595, 0.1238, 0.8344], ["N", "4e", 0.4336, 0.1852, 0.0843], ["Cl", "4e", 0.1437, 0.7404, 0.6162]], "relaxed_in": "r²SCAN+rVV10", "starting_structure": "a measured one from the Crystallography Open Database"}, "values": {"gap_slope_with_pressure_meV_per_GPa": -43.1, "gap_slope_with_log_volume_eV": 0.63, "least_direct_gap_slope_with_log_volume_eV": 0.45, "hydrostatic_bulk_modulus_GPa": 14.6}, "ground_state": {"method": "r²SCAN+rVV10", "program": "dft", "energy_above_hull_meV_per_atom": 199, "band_gap_eV": 5.24, "magnetic_order": "none"}, "notes_on_the_results": {"notes": ["With 2% less and more volume (steps of 0.02 in ln V), and the shape and atoms relaxed, the pressure changes by +0.32 and −0.27 GPa, which is a bulk modulus of 14.6 GPa. Each 1% of volume changes a by 0.56%, b by 0.25% and c by 0.28%, and the angles too.", "The r²SCAN+rVV10 gap changes by −14 meV when squeezed and by +12 meV when stretched, so dE/d ln V is 0.63 eV and dE/dP is −43.1 meV per GPa.", "The least direct gap changes by −10 meV when squeezed and by +8 meV when stretched, so its dE/d ln V is 0.45 eV and its dE/dP is −30.8 meV per GPa.", "A slope of under 1 eV in the volume is within the method's error, so even its sign is unsure.", "The remaining notes are on the crystal's structure and ground state.", "Its volume ends 7% smaller than in the measured structure from which it began. The calculation leaves out thermal and zero-point expansion.", "Learned potentials relaxed some other structures of this formula and put them higher, and DFT didn't calculate them, so one may still be lower."]}, "run_times": {"this_property": ["r²SCAN+rVV10 relaxation in a fixed cell, 9 runs (48 atoms, 90 k-points): from 21 s (2 steps) to 67 s (9 steps) on 16 vCPUs (Intel Xeon), summing to 6.1 min.", "r²SCAN+rVV10 single point with band energies, 3 runs (48 atoms, 24 k-points, bands at 29 k-points): 7 to 12 s each on 16 vCPUs (Intel Xeon), summing to 29 s.", "Together these used 1.8 vCPU-hours."]}}